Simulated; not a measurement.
{"subject": "Diffusion of one Mg adatom on Cu(100)", "series": ["Adatoms on Cu(100), in which the adatom changes", "Mg adatoms on metals' fcc (100) faces, in which the substrate's metal changes"], "substrate": "The cell has Cu₈₀ and one adatom, in 10.07 × 10.07 Å at 90°, and is 22.6 Å high. It was cut from the fcc crystal (a = 3.561 Å in r²SCAN+rVV10), with close-packed rows along x, and its lowest 32 atoms are held. The clean slab was relaxed in each semilocal method, also from one random shake, which found nothing lower by over 0.02 eV. No other reconstruction was tried, whatever the real face does.", "method": {"r²SCAN+rVV10": "Plane-wave PAW in the DFT code, with a cutoff of 450 eV (the middle of a smooth one), 3 × 3 k-points centred on Γ, Gaussian smearing of 0.15 eV extrapolated to zero, and a dipole correction. Sites and saddles were run without spin, unless a test of each found a lower magnetic state. Each site and saddle is converged to 0.03 eV/Å on DFT's own forces, and each saddle's DFT curvature along its path is negative or nearly zero, unless a doubt says otherwise. Forces had an SCF tolerance of 1e-6 eV an atom, which is looser than the default. Each energy had the default, and the program's search for lower electronic states.", "PBEsol": "Converged in the same way at its own lattice constant (+0.1%), with a cutoff of 420 eV. Its points began at r²SCAN+rVV10's, and it had no search of its own for other sites or paths.", "RPBE": "Converged in the same way at its own lattice constant (+3.2%), with a cutoff of 420 eV. Its points began at r²SCAN+rVV10's, and it had no search of its own for other sites or paths.", "search": "The learned potential PET-MAD-S v1.6.0, corrected to this case's 8 r²SCAN+rVV10 points, proposed the structures. From 5 unlike places it found 1 site and traced 1 path between sites, and 2 exchanges with one surface atom, of which DFT followed the lowest if it came within about 0.6 eV of the hops. Every energy here is DFT's, but which sites a saddle joins, and the stability of each point in other directions, rest on that corrected potential. An exchange that DFT didn't follow can still end far below the adatom's lowest site.", "left_out": "The energies have no zero-point or thermal part, and no spin–orbit coupling. The cell is neutral, and the surface has no defects but those named."}, "known_errors": ["Against 87 measured barriers on flat faces, mostly of metals, r²SCAN+rVV10's median error is 26% (0.08 eV), more often too high than too low, which misses our mark of 20%. Between cases that share an adatom or a substrate and differ by over 0.1 eV, it has the right order in 169 of 186 pairs, with a mean error of 47% of the mean difference. The measurements have errors too, and those of different laboratories sometimes differ severalfold. On the 67 that all three have, the median errors are 25% in r²SCAN+rVV10, 26% in PBEsol and 19% in RPBE.", "Against 26 measured adsorption energies of metal atoms, nearly all on metals, r²SCAN+rVV10's median error is 26% (0.53 eV; always guessing the measured median gives 15%), and it binds too strongly in 21. That misses our mark of 10%.", "A harder search from other starts, begun on another potential, was made for 24 random cases of this sort. It changed none of 31 barriers by over 0.03 eV, and 2 more had a value in only one of the searches. Rearranged structures are only met by chance, and it met one over 0.1 eV below the usual search's lowest in 1 of those cases. In one its lowest site was 1.6 eV (20%) higher.", "In 15 random cases on flat metals, two more layers with a finer k-mesh and more vacuum changed barriers by a mean of 0.01 eV (2% of their mean size) and at most 0.03 eV, and adsorption energies by a mean of 0.04 eV (1% or less of their mean size) and at most 0.14 eV. In 1 case the larger cell gave no barrier. In one more the two cells' lowest sites were unlike structures, 2.8 eV apart.", "In 11 random cases on flat metals, a wider cell changed barriers by a mean of 0.01 eV (3% of their mean size) and at most 0.07 eV, and adsorption energies by a mean of 0.04 eV (1% of their mean size) and at most 0.11 eV. In one more the two cells' lowest sites were unlike structures, 1.1 eV apart."], "meanings": "An adsorption energy is from the clean slab and the free atom, and is negative where the atom binds. A barrier for hopping is the highest saddle on the lowest route that was found from the adatom's lowest site to a copy of it, less that site's energy. A structure counts as rearranged, and not as a site, if an atom of the slab has left its place, or if the adatom lies over 2 Å below where it would touch the slab from above (by covalent radii).", "energies_eV": {"barrier for hopping, in the easiest direction": {"r²SCAN+rVV10": 0.281, "PBEsol": 0.282, "RPBE": 0.249}, "adsorption energy": {"r²SCAN+rVV10": -2.045, "PBEsol": -1.972, "RPBE": -1.34}}, "agreement_between_methods": ["The barrier for hopping spans 0.033 eV among these 3 methods, or 12% of their mean size.", "The adsorption energy spans 0.705 eV among these 3 methods, or 39% of their mean size.", "They agree on the sign of each energy that more than one of them gives."], "rates_per_second": {"about": "At 25, 100, 250 and 400 °C, for crossing one copy of that saddle from the site that its barrier counts from, by transition-state theory with no tunnelling or recrossing. Every method takes r²SCAN+rVV10's prefactors, which treat the adatom alone, on a held slab, as a quantum harmonic oscillator. The prefactors haven't been checked against measurements, and an error of 0.1 eV in a barrier changes a rate 49-fold at 25 °C and 5.6-fold at 400 °C.", "hopping, in the easiest direction": {"prefactor": "4.2e12, 4.2e12, 4.1e12, 4.1e12 (from vibrations of 3.9, 3.9 and 6.6 THz at the site, and 3.5 and 6.8 THz across the saddle)", "r²SCAN+rVV10": "7.4e7, 6.7e8, 8.1e9, 3.3e10", "PBEsol": "7.2e7, 6.5e8, 7.9e9, 3.2e10", "RPBE": "2.6e8, 1.8e9, 1.7e10, 5.6e10", "fastest_over_slowest": "3.6, 2.8, 2.1, 1.8"}}, "routes_in_r²SCAN+rVV10": {"barrier for hopping, in the easiest direction": "Routes of this height span the whole plane. On the corrected potential one of them has 1 move, of 2.5 Å, and advances by (0.0, 2.5) Å."}, "sites_and_saddles_in_r²SCAN+rVV10": {"lowest site": {"place": "a fourfold hollow", "nearest_neighbours_A": "4 Cu at 2.61", "height_over_the_clean_slab's_outermost_atom_A": 1.93, "most_displaced_atom_of_the_slab": "Cu, by 0.04 Å", "adatom's_Bader_charge_e": 1.09, "adatom's_Hirshfeld_moment_muB": 0.0, "change_in_the_work_function_eV": -0.56, "atoms_around_the_adatom_A": "Mg 0.00 0.00 0.00; Cu -1.26 -1.26 -1.91; Cu -1.26 1.26 -1.91; Cu 1.26 -1.26 -1.91; Cu 1.26 1.26 -1.91; Cu 0.00 0.00 -3.70"}, "saddle of the hop": {"energy_over_the_lowest_site_eV": 0.281, "place": "a bridge", "nearest_neighbours_A": "2 Cu at 2.49", "height_over_the_clean_slab's_outermost_atom_A": 2.1, "most_displaced_atom_of_the_slab": "Cu, by 0.05 Å", "adatom's_Bader_charge_e": 0.94, "adatom's_Hirshfeld_moment_muB": 0.0, "change_in_the_work_function_eV": -0.59, "adatom's_rough_share_of_the_motion_along_the_path": 0.96, "atoms_around_the_adatom_A": "Mg 0.00 0.00 0.00; Cu -1.28 0.00 -2.14; Cu 1.28 0.00 -2.14; Cu -1.25 2.48 -2.06; Cu -1.25 -2.49 -2.06; Cu 1.25 2.48 -2.06; Cu 1.25 -2.49 -2.06; Cu 0.00 -1.27 -3.87; Cu 0.00 1.27 -3.87"}}, "clean_surface": {"work_function_eV": {"r²SCAN+rVV10": 4.6, "PBEsol": 4.63, "RPBE": 4.31}, "top_layer's_d_band_centre_from_the_Fermi_level_eV": {"r²SCAN+rVV10": {"Cu": -2.51}}}, "free_atom": {"moment_muB": {"r²SCAN+rVV10": 0.0, "PBEsol": 0.0, "RPBE": 0.0}}, "run_times": ["r²SCAN+rVV10 relaxation of a bulk metal in the DFT code (1 atoms): 8 s on 8 vCPUs (AMD EPYC).", "r²SCAN+rVV10 relaxation of a clean slab (80 atoms): 375 s on 16 vCPUs (AMD EPYC).", "search for sites and paths on the learned potential PET-MAD-S v1.6.0 (81 atoms): 244 s on 8 vCPUs (AMD EPYC).", "r²SCAN+rVV10 single points that steer the search in the DFT code, 2 runs (81 atoms): 28 to 152 s each on 16 vCPUs (AMD EPYC).", "search for sites and paths on the learned potential PET-MAD-S v1.6.0, corrected to the DFT points so far, 2 runs (81 atoms): 233 to 307 s each on 8 vCPUs (AMD EPYC).", "r²SCAN+rVV10 points that settle a minimum, and its search for lower states, in the DFT code (81 atoms): 482 s on 16 vCPUs (AMD EPYC).", "r²SCAN+rVV10 points that settle a saddle, and its search for lower states, in the DFT code (81 atoms): 1,250 s on 16 vCPUs (Intel Xeon).", "r²SCAN+rVV10 single point of a clean slab, with the search for lower states, in the DFT code (80 atoms): 395 s on 16 vCPUs (AMD EPYC).", "r²SCAN+rVV10 states of a free atom in the DFT code (1 atoms): 36 s on 8 vCPUs (AMD EPYC).", "r²SCAN+rVV10 single points for the adatom's vibrations in the DFT code, 2 runs (81 atoms): 553 to 555 s each on 16 vCPUs (Intel Xeon).", "PBEsol relaxation of a bulk metal in the DFT code (1 atoms): 7 s on 8 vCPUs (AMD EPYC).", "PBEsol relaxation of a clean slab, 2 runs (80 atoms): 21 to 191 s each on 16 vCPUs (AMD EPYC).", "PBEsol single point of a clean slab, with the search for lower states, in the DFT code (80 atoms): 195 s on 16 vCPUs (AMD EPYC).", "PBEsol states of a free atom in the DFT code (1 atoms): 6 s on 8 vCPUs (AMD EPYC).", "PBEsol points that settle a minimum, and its search for lower states, in the DFT code (81 atoms): 268 s on 16 vCPUs (Intel Xeon).", "PBEsol points that settle a saddle, and its search for lower states, in the DFT code (81 atoms): 1,027 s on 16 vCPUs (Intel Xeon).", "RPBE relaxation of a bulk metal in the DFT code (1 atoms): 6 s on 8 vCPUs (AMD EPYC).", "RPBE relaxation of a clean slab, 2 runs (80 atoms): 19 to 221 s each on 16 vCPUs (AMD EPYC).", "RPBE single point of a clean slab, with the search for lower states, in the DFT code (80 atoms): 235 s on 16 vCPUs (AMD EPYC).", "RPBE states of a free atom in the DFT code (1 atoms): 7 s on 8 vCPUs (AMD EPYC).", "RPBE points that settle a minimum, and its search for lower states, in the DFT code (81 atoms): 299 s on 16 vCPUs (Intel Xeon).", "RPBE points that settle a saddle, and its search for lower states, in the DFT code (81 atoms): 422 s on 16 vCPUs (AMD EPYC)."]}